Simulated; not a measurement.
{"formula": "YPdSn", "space_group": "P-62m", "property": "relaxed structure and formation energy", "method": {"name": "r²SCAN", "program": "dft", "known_error": "On alloys and other crystals with few anions or none in our tests, it missed measured formation enthalpies by 0.05 eV per atom and volumes by 1.5% on average. Its competing phases and elements may have used one too. Put on one zero, their energies agreed within 0.13 meV per atom in nine of ten, but about one magnetic run in fifty ended in another state."}, "notes": ["A learned potential took the relaxation's first steps, and DFT finished it. No distortion of lower symmetry was looked for, except any that an order of spins or orbitals brings, so the crystal may be unstable against one.", "The values with spin–orbit coupling rest on a further run, with no atom moved. All the others leave it out.", "The hull is built from a list of measured and predicted phases of these elements, in the same method. Most of those were relaxed by a learned potential and then loosely by DFT, which in a few left the potential's cell as it was.", "In our tests the cohesive energies of 22 transition metals missed by 0.4 eV per atom on average, and a compound carries its elements' errors in proportion.", "The states at the Fermi level are averaged over about 0.1 eV.", "A label such as Pd1 counts that element's sites, in the structure's order.", "r²SCAN puts grey tin, the reference for Sn, about 0.1 eV per atom too far below white tin, the metal (against the real difference in Mehl et al., arXiv:2010.07168). So a metal's formation energy can be about 0.1 eV too high for each Sn atom, as our fit to measured intermetallics also finds, with a wide scatter. That changes its energy above the hull only where elemental Sn is a competing phase."], "values": {"formation_energy_eV_per_atom": -0.983, "energy_above_hull_meV_per_atom": 5, "cohesive_energy_eV_per_atom": 4.81, "band_gap_eV": 0.0, "states_at_fermi_level_per_eV_per_atom": 0.33, "unenhanced_sommerfeld_coefficient_mJ_per_K2_per_mol_of_atoms": 0.78, "density_g_per_cm3": 8.0, "volume_Å3_per_atom": 21.72, "magnetic_order": "none", "formation_energy_with_spin_orbit_eV_per_atom": -0.981, "band_gap_with_spin_orbit_eV": 0.0, "states_at_fermi_level_with_spin_orbit_per_eV_per_atom": 0.33, "dimensions_of_bonding": 3, "is_polar": false, "nearest_neighbours_Å": {"Pd–Sn": 2.78, "Y–Pd": 3.03}, "neighbours": {"Y": "5 Pd (4 at 3.03 and 1 at 3.05 Å) and 6 Sn (2 at 3.22 and 4 at 3.34 Å)", "Pd1": "6 Sn at 2.78 Å and 3 Y at 3.05 Å", "Pd2": "3 Sn at 2.83 Å and 6 Y at 3.03 Å", "Sn": "4 Pd (2 at 2.78 and 2 at 2.83 Å), 6 Y (2 at 3.22 and 4 at 3.34 Å) and 2 Sn at 3.34 Å"}, "shortest_distances_of_other_pairs_Å": {"Y–Y": 3.94}, "lowest_mixture_of_other_formulas": [{"formula": "Y3Pd2Sn3", "space_group": "Cmcm", "share_of_atoms": 0.667, "formation_energy_eV_per_atom": -0.948, "structure_is_by_analogy": true}, {"formula": "YPd2Sn", "space_group": "P6_3/mmc", "share_of_atoms": 0.333, "formation_energy_eV_per_atom": -0.913, "structure_is_by_analogy": true}], "energy_above_that_mixture_meV_per_atom": -47}, "structure": {"cell": {"a": 7.493, "c": 4.02}, "sites": [["Y", "3f", 0.4072, 0, 0], ["Pd", "1a", 0, 0, 0], ["Pd", "2d", "1/3", "2/3", 0.5], ["Sn", "3g", 0.7427, 0, 0.5]], "relaxed_in": "r²SCAN", "before_relaxation": {"source": "a calculated one from the Materials Cloud three-dimensional crystals database, as copied in the data set Massive Atomic Diversity", "space_group": "P-62m", "cell": {"a": 7.433, "c": 3.962}, "sites": [["Y", "3f", 0.4074, 0, 0], ["Pd", "1a", 0, 0, 0], ["Pd", "2d", "1/3", "2/3", 0.5], ["Sn", "3g", 0.7422, 0, 0.5]]}}, "notes_on_the_results": {"notes": ["The formation energy is relative to hcp Y (ferromagnetic in r²SCAN, unlike the real metal; the moments lower it by about 40 meV per atom), fcc Pd (ferromagnetic in r²SCAN, unlike the real metal; the moments lower it by about 10 meV per atom) and grey Sn.", "The crystal lies 5 meV per atom above another structure of this formula, one from the Materials Project in space group Pnma. That structure has a formation energy of −0.989 eV per atom and 22.1 Å³ per atom, and is listed with 12 atoms in its primitive cell. On its own mesh of k-points, that structure's gap is zero in r²SCAN. The Materials Project or the COD lists a sample in that space group.", "The YPd₂Sn in the mixture lies 28 meV per atom below a measured form, which is in space group Fm-3m (COD 1523938).", "The relaxed crystal is itself among the listed phases, one built by analogy with a form of ScPdSn.", "No lower state came from starting with parallel or opposed spins."]}, "run_times": {"relaxation_and_ground_state": ["r²SCAN single point, 10 runs (9 atoms): from 10 s (225 k-points, light settings) to 33 s (225 k-points, spin-polarised, light settings) on 4 vCPUs (AMD EPYC), summing to 3.1 min.", "r²SCAN single point, 4 runs (18 atoms, spin-polarised, light settings): from 14 s (5×5×5 k-mesh) to 37 s (162 k-points) on 16 vCPUs, summing to 1.8 min.", "r²SCAN relaxation (9 atoms, 250 k-points, 4 steps): 32 s on 4 vCPUs (AMD EPYC).", "r²SCAN relaxation (9 atoms, 588 k-points, 4 steps): 11 s on 16 vCPUs (Intel Xeon).", "r²SCAN single point with band energies (9 atoms, 270 k-points, bands at 120 k-points): 9 s on 16 vCPUs (Intel Xeon).", "r²SCAN single point with density of states (9 atoms, 112 k-points, 896-point k-mesh for the density of states): 22 s on 4 vCPUs (AMD EPYC).", "r²SCAN+SOC single point with density of states (9 atoms, 112 k-points, 896-point k-mesh for the density of states): 25 s on 16 vCPUs (AMD EPYC).", "Together these used 57 vCPU-minutes."]}}